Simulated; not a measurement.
{"formula": "Cs3K2NaI6", "space_group": "C2/m", "property": "electric field gradients and quadrupole couplings", "method": {"name": "r²SCAN+rVV10", "program": "dft", "known_error": "In our tests on 74 crystals, 83 quadrupole couplings of various elements lay typically 10% from the measured ones, and within 25% four times in five, though small ones can be far off."}, "notes": ["The gradients are for atoms at rest. Vzz is the tensor's principal value of largest size. A coupling is the size of eQVzz/h, for the isotope's tabulated quadrupole moment Q (Stone, IAEA, INDC(NDS)-0833, 2021). A site's number counts its element's sites in the structure's order.", "Spin–orbit coupling is left out, which can move the gradients at and beside I. In our tests it moved some heavy elements' by next to nothing, and Bi's in Bi₂Se₃ by over half.", "The remaining notes are on the crystal's structure and ground state.", "The gap of a halide in r²SCAN+rVV10 is typically 25 to 35% too narrow, by our tests.", "With spin–orbit coupling a gap in r²SCAN+rVV10 is usually too narrow, so it needn't be nearer the real one than the gap without."], "values": {"sites": {"Cs1": {"Vzz_1e21_V_per_m2": -4.89, "asymmetry": 0.06, "isotope": "133Cs", "quadrupole_coupling_size_MHz": 0.405, "highest_NQR_line_MHz": 0.087}, "Cs2": {"Vzz_1e21_V_per_m2": -4.28, "asymmetry": 0.13, "isotope": "133Cs", "quadrupole_coupling_size_MHz": 0.355, "highest_NQR_line_MHz": 0.076}, "K": {"Vzz_1e21_V_per_m2": 0.6, "asymmetry": 0.12, "isotope": "39K", "quadrupole_coupling_size_MHz": 0.869, "highest_NQR_line_MHz": 0.435}, "Na": {"Vzz_1e21_V_per_m2": 0.104, "asymmetry": 0.63, "isotope": "23Na", "quadrupole_coupling_size_MHz": 0.262, "highest_NQR_line_MHz": 0.14}, "I1": {"Vzz_1e21_V_per_m2": 2.81, "asymmetry": 0.21, "Vzz_axis": "towards a neighbouring Na", "isotope": "127I", "quadrupole_coupling_size_MHz": 46.7, "highest_NQR_line_MHz": 13.9}, "I2": {"Vzz_1e21_V_per_m2": 3.03, "asymmetry": 0.22, "Vzz_axis": "towards a neighbouring Na", "isotope": "127I", "quadrupole_coupling_size_MHz": 50.4, "highest_NQR_line_MHz": 15.0}}}, "structure": {"cell": {"a": 8.775, "b": 15.162, "c": 9.009, "beta": 108.94}, "sites": [["Cs", "2a", 0, 0, 0], ["Cs", "4g", 0, 0.3272, 0], ["K", "4h", 0, 0.165, 0.5], ["Na", "2d", 0, 0.5, 0.5], ["I", "4i", 0.2552, 0, 0.7209], ["I", "8j", 0.2297, 0.3409, 0.7132]], "relaxed_in": "r²SCAN+rVV10", "starting_structure": "a calculated one from the Alexandria database"}, "ground_state": {"method": "r²SCAN+rVV10", "program": "dft", "energy_above_hull_meV_per_atom": 40, "magnetic_order": "none"}, "notes_on_the_results": {"notes": ["By Löwdin's projections, I1's p orbital along the axis of Vzz holds 1.85 electrons, and the two across it 1.85 each on average; I2's p orbital along the axis of Vzz holds 1.85 electrons, and the two across it 1.85 each on average. These counts move charge from anions to cations, so they compare only between sites with like neighbours, and to about 0.03 electron. In our tests an imbalance of under 0.2 electron followed the gradient poorly."]}, "run_times": {"this_property": ["r²SCAN+rVV10 single point with electric field gradients (12 atoms, 84 k-points): 14 s on 16 vCPUs (Intel Xeon).", "r²SCAN+rVV10 single point (12 atoms, 84 k-points): 31 s on 16 vCPUs (Intel Xeon).", "Together these used 12 vCPU-minutes."]}}